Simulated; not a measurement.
{"formula": "Ni2PdGa", "space_group": "P4/mmm", "property": "plasma frequency and Fermi velocity", "method": {"name": "r²SCAN", "program": "The DFT code and BoltzTraP2 26.3.1", "known_error": "In our tests on 28 metals, its plasma frequencies missed the measured ones by 13% in the median and were mostly too high, most of all in the magnets Fe and FeSn, at 1.7 and 2.6 times the measured."}, "notes": ["BoltzTraP2 interpolated the bands from 360 irreducible k-points. The sums over the Fermi surface are at 300 K, without spin–orbit coupling. The plasma frequency is Drude's, unscreened. All electrons are taken to have one mean free path λ, which isn't calculated. Correlations that make electrons heavier are left out.", "These are the figures of the magnetic order that is given, and can change much with that order.", "The remaining notes are on the crystal's structure and ground state.", "r²SCAN can give a metal moments that are too large, or that the real one lacks, and can choose the wrong order."], "values": {"plasma_frequency_eV": 4.35, "rms_fermi_velocity_1e5_m_per_s": 4.05, "resistivity_times_mean_free_path_1e-16_ohm_m2": 12.0, "lowest_plasma_frequency_eV": 4.07, "highest_plasma_frequency_eV": 4.48, "resistivity_times_mean_free_path_along_best_axis_1e-16_ohm_m2": 11.6, "resistivity_times_mean_free_path_along_worst_axis_1e-16_ohm_m2": 12.8, "spin_polarisation_of_current_percent": 1}, "structure": {"cell": {"a": 3.649, "c": 3.71}, "sites": [["Ni", "2e", 0, 0.5, 0.5], ["Pd", "1a", 0, 0, 0], ["Ga", "1c", 0.5, 0.5, 0]], "relaxed_in": "r²SCAN", "starting_structure": "a calculated one from the Alexandria database"}, "ground_state": {"method": "r²SCAN", "program": "dft", "energy_above_hull_meV_per_atom": 85, "magnetic_order": "ferromagnetic"}, "notes_on_the_results": {"notes": ["The plasma frequency is 4.48 eV in the ab plane and 4.07 along c, with a root mean square of 4.35.", "The resistivity times λ is 11.6 × 10⁻¹⁶ Ω m² in the ab plane and 12.8 along c, with a harmonic mean of 12.0.", "The mean plasma frequency is 3.08 eV for the majority spin and 3.07 eV for the minority spin, which add in squares. In these sums the two spins have 0.11 and 0.44 states per eV and atom, with root-mean-square velocities of 6.54 and 3.18 × 10⁵ m/s. With one relaxation time, the current's spin polarisation is 1%, in favour of the majority spin."]}, "run_times": {"this_property": ["r²SCAN single point with band energies (4 atoms, 4,056 k-points, bands at 150 k-points, spin-polarised): 47 s on 4 vCPUs (Intel Xeon).", "r²SCAN single point with band energies, 2 runs (4 atoms, 4,056 k-points, spin-polarised): 9 s (bands at 320 k-points) and 11 s (bands at 360 k-points) on 16 vCPUs (AMD EPYC).", "BoltzTraP2, band interpolation and Boltzmann transport, 2 runs (4 atoms, 12 bands): 16 s (150 irreducible k-points) and 17 s (360 irreducible k-points) on 4 vCPUs (AMD EPYC).", "Together these used 11 vCPU-minutes."]}}